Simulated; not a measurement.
{"formula": "Cr7C3", "space_group": "P2_12_12_1", "property": "relaxed structure and ground state", "method": {"name": "HSEsol", "program": "dft", "in_general": "The crystal is relaxed with density functional theory in a plane-wave PAW code, using HSEsol, a hybrid of PBEsol with a quarter of exact exchange at short range, with spin. DFT starts from a learned potential's guess (PET-MAD or PET-OMat) where that lies near the starting structure, and from the starting structure too where the guess goes far. A few collinear magnetic orders are tried wherever a moment survives, and the relaxation keeps the starting symmetry unless such an order lowers it. All this is at 0 K, for perfectly ordered crystals, without zero-point energy, spin–orbit coupling, a Hubbard U or long-range dispersion forces. Here r²SCAN relaxes each crystal first and searches its magnetic orders. HSEsol then relaxes it again on a coarser k-mesh, and its energy is corrected to the usual mesh by the change that r²SCAN shows between the two. In HSE06, where we tested it, that leaves an error of about 2 meV per atom in an insulator, and up to 20 in a metal. Where both functionals give a crystal no moments and a gap of over 0.15 eV, and r²SCAN shows that the coarser mesh displaces its structure, that is corrected in the same way.", "caveats": ["In a magnetic alloy or element, HSEsol has several states of the d orbitals, and one of lower symmetry may lie below this one. In our tests in HSE06 one did in four of eight such metals, by 0.04 to 0.21 eV per atom.", "HSEsol keeps HSE06's screening length, which HSE06's authors chose partly by its agreement with 13 solids' measured band gaps."]}, "notes": ["HSEsol began from r²SCAN's result, and ran on a coarser k-mesh. Its energy is corrected to the usual mesh by the change that r²SCAN shows between the two, which in a metal leaves it uncertain by 5 to 20 meV per atom."], "values": {"volume_Å3_per_atom": 10.53, "density_g_per_cm3": 6.31, "formation_energy_eV_per_atom": 0.227, "band_gap_eV": 0.0, "magnetic_order": "ferrimagnetic", "net_spin_moment_μB_per_formula_unit": 3.99, "largest_atomic_spin_moment_μB": 2.81}, "structure": {"cell": {"a": 4.742, "b": 7.231, "c": 12.284}, "sites": [["Cr", "4a", 0.0581, 0.0732, 0.0567], ["Cr", "4a", 0.0707, 0.4363, 0.0581], ["Cr", "4a", 0.0778, 0.2639, 0.8781], ["Cr", "4a", 0.1982, 0.766, 0.9515], ["Cr", "4a", 0.2198, 0.7271, 0.1596], ["Cr", "4a", 0.2361, 0.9501, 0.7568], ["Cr", "4a", 0.249, 0.5876, 0.7718], ["C", "4a", 0.0062, 0.4902, 0.6091], ["C", "4a", 0.0377, 0.7418, 0.3108], ["C", "4a", 0.0649, 0.0566, 0.5893]], "relaxed_in": "HSEsol", "starting_structure": "a measured one from the Crystallography Open Database", "before_relaxation": {"space_group": "Pnma", "cell": {"a": 4.526, "b": 7.01, "c": 12.142}, "sites": [["Cr", "4c", 0.057, 0.25, 0.126], ["Cr", "4c", 0.25, 0.25, 0.706], ["Cr", "4c", 0.261, 0.25, 0.916], ["Cr", "8d", 0.056, 0.064, 0.311], ["Cr", "8d", 0.25, 0.065, 0.521], ["C", "4c", 0.459, 0.25, 0.062], ["C", "8d", 0.028, 0.029, 0.842]]}}, "measured": ["The calculation began from the structure of COD 1009019 (Annales de Chimie (Paris) 5, 461, 1970)."], "notes_on_the_results": {"notes": ["Relaxed Cr₇C₃: space group P2_12_12_1, 40 atoms in the primitive cell, 10.53 Å³ per atom, 6.31 g/cm³", "The crystal began in space group Pnma with 40 atoms in the primitive cell, and lost some of that symmetry.", "Neighbours: Cr1 and Cr3 have 3 C at 2.00 to 2.26 Å and 11 Cr at 2.54 to 2.99 Å [more C from 3.03 Å]. Cr2 has 3 C (1 at 2.11, 1 at 2.17 and 1 at 2.20 Å) and 11 Cr at 2.54 to 2.91 Å [1 more C at 2.86 Å]. Cr4 has 3 C (1 at 2.02, 1 at 2.03 and 1 at 2.40 Å, the nearest two 102° apart) and 11 Cr at 2.57 to 2.99 Å [1 more C at 3.02 Å]. Cr5 has 3 C (1 at 2.05, 1 at 2.06 and 1 at 2.13 Å) and 12 Cr at 2.54 to 2.97 Å. Cr6 has 4 C at 2.03 to 2.56 Å and 11 Cr at 2.53 to 2.95 Å. Cr7 has 4 C at 2.10 to 2.63 Å and 11 Cr at 2.53 to 2.97 Å. C1 has 7 Cr at 2.02 to 2.41 Å. C2 has 8 Cr (6 at 2.00 to 2.20 and 2 at 2.56 to 2.63 Å). C3 has 8 Cr at 2.02 to 2.40 Å.", "Formation energy: 0.227 eV per atom, from antiferromagnetic bcc Cr (space group Im-3m) and graphite (space group P6_3/mmc).", "Magnetism: ferrimagnetic, with a net moment of 3.99 μB per formula unit (μ₀M = 0.441 T). Spins are opposed in all of the Cr6–Cr7 pairs at 2.53 Å and in all of the Cr2–Cr3 pairs at 2.54 Å. The moments within atomic spheres, whose radii are about 0.4 of each atom's shortest bond and so grow with it, are Cr3 2.37, Cr4 −2.15, Cr5 2.49, Cr1 2.53, Cr2 −2.55, Cr6 −2.36, Cr7 2.81, C2 −0.15 μB. This order is the lowest that a search in r²SCAN found from 109 collinear starts.", "A second start, with a U on the open shells, didn't converge in at least one of the states that were compared. So a lower state may have been missed, which can lie 0.2 eV per atom below this one. In a magnetic alloy or element, HSEsol has several states of the d orbitals, and one of lower symmetry may lie below this one. In our tests in HSE06 one did in four of eight such metals, by 0.04 to 0.21 eV per atom.", "r²SCAN had relaxed the crystal to 9.35 Å³ per atom.", "Band gap (HSEsol): none, so it is a metal."]}, "run_times": {"this_calculation": ["The learned potential PET-OMat, first guess at the structure, which DFT may not use (40 atoms): 16 s on 4 vCPUs (AMD EPYC).", "r²SCAN single point, 18 runs (40 atoms, spin-polarised): from 7.0 min to 82 min (both of those: 120 k-points, light settings) on 4 vCPUs, summing to 13 h.", "r²SCAN single point, 40 runs (spin-polarised, light settings): from 3.9 min (40 atoms, 80 k-points) to 30 min (80 atoms, 60 k-points) on 32 vCPUs, summing to 6.2 h.", "r²SCAN single point, 16 runs (40 atoms, spin-polarised, light settings): from 2.2 min (108 k-points) to 36 min (120 k-points) on 16 vCPUs, summing to 2.8 h.", "r²SCAN single point, 19 runs (spin-polarised, light settings): from 24 s to 7.6 min (both of those: 40 atoms, 120 k-points) on one H100 GPU, summing to 50 min.", "r²SCAN relaxation, 5 runs (spin-polarised): from 8 s (40 atoms, 112 k-points, 6 steps) to 15 s (40 atoms, 112 k-points, 10 steps) on one H100 GPU, summing to 59 s.", "r²SCAN relaxation, 3 runs (40 atoms, spin-polarised): from 4.5 min (96 k-points, 10 steps) to 8.3 min (120 k-points, 17 steps) on 16 vCPUs, summing to 18 min.", "r²SCAN single point, 11 runs (40 atoms): from 48 s (120 k-points, light settings) to 13 min (120 k-points, spin-polarised, light settings) on 4 vCPUs, summing to 53 min.", "r²SCAN single point, 16 runs (spin-polarised): from 31 s (40 atoms, 30 k-points) to 9.1 min (40 atoms, 120 k-points, light settings) on 16 vCPUs, summing to 40 min.", "r²SCAN single point, 3 runs (40 atoms, spin-polarised): from 6 s (240 k-points) to 9 s (120 k-points, light settings) on one H100 GPU, summing to 23 s.", "r²SCAN single point, with its SCF unconverged, 14 runs (spin-polarised, light settings): from 13 min to 36 min (both of those: 40 atoms, 120 k-points) on 16 vCPUs, summing to 4.9 h.", "r²SCAN single point, with its SCF unconverged, 12 runs (40 atoms, spin-polarised, light settings): from 13 min (80 k-points) to 99 min (120 k-points) on 4 vCPUs, summing to 9.5 h.", "HSEsol single point, 3 runs (40 atoms, 54 k-points, spin-polarised): 55 min to 3.7 h each on 32 vCPUs (AMD EPYC), summing to 6.2 h.", "HSEsol single point, with its SCF unconverged, 2 runs (40 atoms, 54 k-points, spin-polarised): 5.0 to 9.0 min each on 32 vCPUs (AMD EPYC).", "HSEsol relaxation, 3 runs (40 atoms, spin-polarised): from 43 min (30 k-points, 4 steps) to 5.6 h (54 k-points, 12 steps) on 32 vCPUs (AMD EPYC), summing to 9.8 h.", "Together these used 950 vCPU-hours and 52 min of an H100."]}}